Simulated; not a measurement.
{"formula": "C6H6N4O3Pb", "space_group": "P-1", "property": "Seebeck coefficient against doping and temperature", "of": {"carriers": "electrons"}, "method": {"name": "Boltzmann equation at a constant relaxation time, on HSE06's bands with spin–orbit coupling, as our own script fitted them to its levels and r²SCAN's", "program": "The DFT code and BoltzTraP2 26.3.1", "known_error": "In our only tests with gaps over 1 eV in r²SCAN, on three oxides and TiCoSb, whose gaps reach 2.2 eV, it fell short of all 14 measured coefficients, typically by a third. Our checks add no k-points between the lines that a note describes, so a value can occasionally be off by several times what they show, above all where many bands cross near an edge, as in a supercell."}, "notes": ["Each mass is that of one parabolic band with as many electrons and the same conductivity or Seebeck coefficient.", "The values without an axis are for grains of all orientations side by side. In so low a symmetry the axes are the conductivity's principal ones, which are found anew at each doping and temperature.", "While one sign of carrier conducts, the coefficient depends on how the relaxation time changes with energy, and not on its length. The second set of values has scattering in proportion to the density of states, which in doped crystals missed measurements by more, nearly always falling short, and sometimes had the wrong sign.", "The highest power factor is sought among the dopings of 10¹⁷ to 10²¹ per cm³ that give the coefficient the carriers' own sign, and leave the Fermi level within 0.5 eV of the gap.", "Doping only moves the Fermi level in the static crystal's bands, which is crude at 10²¹ per cm³. Phonon drag and polarons are left out, and whether the crystal can be so doped or so heated isn't calculated.", "The remaining notes are on the crystal's structure and ground state.", "r²SCAN makes azides too stable beside N₂. So an azide can seem stable though the real one would release energy by giving off N₂.", "The gap in r²SCAN+rVV10 is typically 20 to 30% too narrow, by our tests."], "caution": "Some of these results are doubtful; see the notes after them.", "structure": {"cell": {"a": 6.864, "b": 7.92, "c": 8.559, "alpha": 87.19, "beta": 70.17, "gamma": 69.75}, "sites": [["Pb", "2i", 0.0627, 0.4114, 0.2236], ["C", "2i", 0.1636, 0.9075, 0.6363], ["C", "2i", 0.1626, 0.2216, 0.6051], ["C", "2i", 0.2291, 0.0339, 0.5339], ["C", "2i", 0.3257, 0.6893, 0.4183], ["C", "2i", 0.3478, 0.9822, 0.3655], ["C", "2i", 0.3972, 0.807, 0.3069], ["O", "2i", 0.0701, 0.2532, 0.7622], ["O", "2i", 0.1926, 0.343, 0.51], ["O", "2i", 0.2069, 0.1053, 0.017], ["N", "2i", 0.2088, 0.7389, 0.58], ["N", "2i", 0.21, 0.5351, 0.9174], ["N", "2i", 0.3157, 0.6284, 0.9093], ["N", "2i", 0.4226, 0.7165, 0.9025], ["H", "2i", 0.0662, 0.9442, 0.7672], ["H", "2i", 0.1612, 0.1453, 0.9207], ["H", "2i", 0.2842, 0.9754, -0.0049], ["H", "2i", 0.3615, 0.5504, 0.379], ["H", "2i", 0.4036, 0.0774, 0.283], ["H", "2i", 0.4917, 0.7609, 0.1775]], "relaxed_in": "r²SCAN+rVV10", "starting_structure": "a measured one from the Crystallography Open Database"}, "values": {"net_doping_per_cm3": [1e+18, 1e+19, 1e+20, 1e+21], "seebeck_coefficient_microvolt_per_K": {"300 K": [-738, -539, -341, -139], "600 K": [-760, -561, -362, -152], "900 K": [-761, -563, -363, -152]}, "seebeck_coefficient_with_scattering_by_density_of_states_microvolt_per_K": {"300 K": [-754, -556, -359, -174], "600 K": [-796, -597, -398, -192], "900 K": [-793, -595, -395, -185]}, "seebeck_coefficient_by_axis_microvolt_per_K": {"best conducting": {"300 K": [-745, -546, -348, -144], "600 K": [-764, -565, -366, -156], "900 K": [-764, -566, -366, -155]}, "second": {"300 K": [-731, -532, -334, -136], "600 K": [-756, -558, -358, -148], "900 K": [-757, -559, -359, -147]}, "third": {"300 K": [-704, -505, -306, -104], "600 K": [-728, -529, -330, -118], "900 K": [-738, -539, -340, -129]}}, "conductivity_over_relaxation_time_1e18_per_ohm_m_s": {"300 K": [0.0035, 0.034, 0.34, 3.3], "600 K": [0.003, 0.03, 0.3, 2.8], "900 K": [0.0026, 0.025, 0.25, 2.3]}, "conductivity_over_relaxation_time_by_axis_1e18_per_ohm_m_s": {"best conducting": {"300 K": [0.0067, 0.067, 0.67, 6.7], "600 K": [0.0061, 0.061, 0.61, 5.8], "900 K": [0.0053, 0.053, 0.52, 4.9]}, "second": {"300 K": [0.0028, 0.028, 0.28, 2.6], "600 K": [0.0023, 0.023, 0.23, 2.2], "900 K": [0.002, 0.02, 0.19, 1.8]}, "third": {"300 K": [0.00082, 0.0082, 0.08, 0.65], "600 K": [0.00054, 0.0054, 0.053, 0.44], "900 K": [0.00041, 0.0041, 0.04, 0.33]}}, "fermi_level_above_the_conduction_band_bottom_eV": {"300 K": [-0.17, -0.11, -0.05, 0.03], "600 K": [-0.37, -0.25, -0.13, 0.0], "900 K": [-0.58, -0.41, -0.23, -0.02]}, "conductivity_mass_in_electron_masses": {"300 K": [8.2, 8.2, 8.2, 8.5], "600 K": [9.4, 9.4, 9.5, 10], "900 K": [11, 11, 11, 12]}, "seebeck_mass_in_electron_masses": {"300 K": [6.6, 6.6, 6.5, 5.5], "600 K": [3.9, 3.9, 3.9, 3.1], "900 K": [2.7, 2.6, 2.6, 2.1]}, "highest_power_factor_over_relaxation_time_1e10_W_per_m_K2_s": {"300 K": 6.9, "600 K": 7.0, "900 K": 5.9}, "doping_at_that_power_factor_per_cm3": {"300 K": 6e+20, "600 K": 6e+20, "900 K": 6e+20}, "seebeck_coefficient_at_that_power_factor_microvolt_per_K": {"300 K": -181, "600 K": -196, "900 K": -201}, "gap_of_these_bands_eV": 3.57}, "ground_state": {"method": "r²SCAN+rVV10", "program": "dft", "energy_above_hull_meV_per_atom": 235, "magnetic_order": "none"}, "notes_on_the_results": {"notes": ["The electrons are so heavy that they may hop rather than move in bands, which the calculation assumes.", "The bands are r²SCAN's, corrected by a fit to HSE06's own levels at 37 k-points. Near the edges the fit misses a point that is left out of it by about 4 meV, on average.", "The bands have a gap of 3.57 eV.", "Within 0.3 eV of their bottom, the conduction bands have minima at the zone-boundary point k = (0.5, 0.5, 0.5) (one valley). Here k is in the reciprocal axes of the conventional cell. Valleys with a barrier of under 15 meV between them count as one. Where two bands cross, the interpolation can make the crossing look like a valley.", "The sums count the calculated bands' states within 1.2 eV of the band edges, with BoltzTraP2's limit on the Fermi function's argument (fd._FD_XMAX) set to 60. For the second set, our script finds the mean squared velocity at each energy in bins of 0.005 meV, on up to eight randomly shifted k-meshes.", "BoltzTraP2 interpolated the bands from 370 k-points that symmetry leaves distinct, and misses further points near the edges by about 1 meV. The crystal's lattice planes lie up to 8.0 Å apart, so each k-point near a band edge was put on a line of 16 across the zone, at right angles to those planes. As a check, the sums were repeated with lines of half as many, and with a Fourier series that is smoother from one line to the next, each time with other random shifts. That changes the given tables of Seebeck coefficients and conductivities by 1% or less, with a coefficient's size taken as at least 86 μV/K and at most 500."]}, "run_times": {"this_property": ["r²SCAN single point, 2 runs (40 atoms): 8 s (36 k-points) and 19 s (120 k-points) on 16 vCPUs (AMD EPYC).", "r²SCAN single point with band energies, 3 runs (40 atoms, 36 k-points): from 12 s (bands at 30 k-points) to 21 s (bands at 67 k-points) on 16 vCPUs (AMD EPYC), summing to 54 s.", "r²SCAN+SOC single point with band energies, 4 runs (40 atoms, 36 k-points): from 54 s (bands at 7 k-points) to 1.9 min (bands at 61 k-points) on 16 vCPUs (Intel Xeon), summing to 5.8 min.", "Gaussian-process model of a hybrid's correction to the bands, 3 runs: 1 to 2 s each on 4 vCPUs (Intel Xeon), summing to 4 s.", "HSE06+SOC single point with band energies, 3 runs (40 atoms, 12 k-points, light settings): from 1.9 min to 3.1 min (both of those: bands at 9 k-points) on 32 vCPUs (Intel Xeon), summing to 7.9 min.", "r²SCAN+SOC single point with band energies, 4 runs (40 atoms, 36 k-points): from 76 s (bands at 74 k-points) to 4.8 min (bands at 73 k-points) on 16 vCPUs (Intel Xeon), summing to 12 min.", "BoltzTraP2, band interpolation and Boltzmann transport, 3 runs (40 atoms, 11 bands): from 18 s (186 irreducible k-points) to 25 s (370 irreducible k-points) on 4 vCPUs (AMD EPYC), summing to 62 s.", "BoltzTraP2, band interpolation and search for valleys (40 atoms, 11 bands, 81 irreducible k-points): 4 s on 4 vCPUs (AMD EPYC).", "Together these used 9.4 vCPU-hours."]}}